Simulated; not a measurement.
{"step": "CO* → C* + O*", "covered_by": "F*, 12 in the cell, or 11.8 a nm²", "face": "Ru(0001)", "about": "Part of a network of reactions for the thermal atomic layer deposition of Ru on itself. The slab was cut from the crystal at rev-vdW-DF2's lattice (a = 2.711, c = 4.276 Å), and is 6.4 Å thick, with its lowest 50% of atoms held. In rev-vdW-DF2's tests of this slab with Cl, CO and an adatom, a finer k-mesh than the energies' moved an energy of adsorption by up to 0.01 eV (0.5%), a wider cell (where the site was the same) by 0.01 eV (0.6%), and more held layers by 0.07 eV (3.3%), where the percentages are of those energies' mean size.", "method": "Plane-wave PAW DFT in our DFT code. rev-vdW-DF2 made the structures and vibrations, from starts that learned potentials proposed, and r²SCAN+rVV10, optB88-vdW and RPBE are single points on those structures. optB88-vdW is close kin to rev-vdW-DF2, so their agreement shows little. RPBE has no dispersion, so it binds large fragments too weakly, to the slab and to each other. A star marks what is adsorbed. Energies are electronic, with no zero-point energy unless they say so. PET-MAD ran with D3 dispersion. The slab is Ru64, with its lowest 32 atoms held, in a cell of 1.02 nm² by 22.5 Å, with a dipole correction. Its k-mesh is 2×2 shifted for structures and 3×3 shifted for energies, which are extrapolated from a Gaussian smearing of 0.2 eV. Each energy had a search for lower electronic states. rev-vdW-DF2's also tested for a magnet, and the other methods have spin only where it found one. In a bond or a structure the slab's atoms are marked (s) and the layer's (l), and z is from the slab's highest atom under the layer alone. Atoms count as bonded within 1.22 times the sum of their covalent radii plus 0.1 Å, and hollows of different stacking aren't told apart. Wavenumbers are with the slab held still, so by the reduced mass the stretch of a bond to one of its atoms is too low, by up to about half where that atom is much the lighter. The layer is held still too, so the stretch of a heavy atom's bond to one of its light atoms can be several times too low. The layer's copies are spectators, and whatever the equation names is added to them. Every structure has that same count, which stay whole on the slab but are arranged anew, and its energy is taken against the layer alone, as its own search arranged it, which needn't be the lowest way. What is added can squeeze the spectators into the rest of a small cell, which can cost more than on a wide face at this coverage. Only a metal atom that is added, bare or in a complex, may bond to spectators, and not if one of its ligands is their like. Any other bond to one counts as another species, and so as another step. Whether such a layer would form, or last at a process's temperature, isn't tested here. Each reactant and product is at its lowest found, in a cell of its own with the whole layer.", "the_layer_alone_in_rev-vdW-DF2": {"copies_by_their_bonds": {"F to 3 Ru": 8, "F to 1 Ru": 4}}, "search": "The learned potential PET-MAD began 18 scans and 40 guesses with the bonds half made, tried tops in 112 further arrangements of the spectators, and refined the lowest. Another search began from a low pose of CO* that DFT had relaxed, and DFT also tried pulling that apart. DFT tried only the lowest few paths, and a lower one may exist. Moves between sites, of the spectators too, are taken to be faster than the step.", "known_errors": ["Against 15 barriers of small molecules on Ru, Rh, Ir and NiAl, derived from measurements (three are those of functionals that match molecular beams, one of them RPBE), the mean absolute error was 0.41 eV (46% of the mean size) in rev-vdW-DF2, 0.50 (55%) in r²SCAN+rVV10, 0.35 (39%) in optB88-vdW and 0.16 (18%) in RPBE. On average rev-vdW-DF2 put the 7 from the gas 0.56 eV (77%) too low, the 5 splittings on the surface 0.29 eV (31%) too low and the 3 recombinations 0.28 eV (22%) too high. In rev-vdW-DF2, 29 differences between them of over 0.2 eV (0.87 on average) were 58% off, and 86% had the right sign. So rev-vdW-DF2 missed our pass mark (0.2 eV and 25%, with differences under 50% off and 85% right in sign). RPBE met it. Trends between faces are barely tested. No measured case had a halogen, a precursor or a large ligand, or was on Mo or a silicide.", "That check is of clean faces. Among spectators only two values were checked, water's binding among O on Ru and CO's barrier to burning among O on Rh (with 0.44 of a layer, against the measured 0.5), and the mean absolute error was 0.18 eV (20% of the mean size) in rev-vdW-DF2, 0.33 (37%) in r²SCAN+rVV10, 0.18 (21%) in optB88-vdW and 0.27 (30%) in RPBE. These are too few for a pass.", "A lower arrangement may exist. A fragment that is no step's reactant has seldom had such a start.", "Of 161 random states and tops on covered faces, a search twice as long from another seed found one lower by over 0.1 eV for 29 (18%), by 1.12 eV at most, and only a higher one for 25. It found one for 1 of the 2 that had none.", "In 14 random cases with no spin in the narrower cells, VASP's r²SCAN+rVV10 gave the saddles' heights over their two ends within 0.008 eV of this program's on average (1.0% of their mean size), and 0.04 eV at worst."], "outcome": "The top is a saddle that was converged on DFT's forces, with a negative curvature along its mode. DFT relaxations from its two sides gave the structures before and after it. Those could stop at 0.05 eV/Å, so either may be a shelf and no true minimum.", "top_above_the_reactants_eV": {"covered": {"rev-vdW-DF2": 3.66, "r²SCAN+rVV10": 3.8, "optB88-vdW": 3.78, "RPBE": 4.07, "range": "0.41 eV, 11% of their mean size (0.14 eV without RPBE)"}, "clean": {"rev-vdW-DF2": 2.03, "r²SCAN+rVV10": 2.07, "optB88-vdW": 2.13, "RPBE": 2.42}}, "top_above_the_free_molecule_eV": {"covered": {"rev-vdW-DF2": 2.2, "r²SCAN+rVV10": 2.3, "optB88-vdW": 2.36, "RPBE": 3.19, "range": "0.99 eV, 39% of their mean size (0.16 eV without RPBE)", "signs": "agree"}, "clean": {"rev-vdW-DF2": 0.0, "r²SCAN+rVV10": -0.15, "optB88-vdW": 0.14, "RPBE": 0.77}}, "top_above_the_products_eV": {"covered": {"rev-vdW-DF2": 1.87, "r²SCAN+rVV10": 2.18, "optB88-vdW": 1.89, "RPBE": 1.67, "range": "0.51 eV, 27% of their mean size (0.31 eV without RPBE)"}, "clean": {"rev-vdW-DF2": 2.28, "r²SCAN+rVV10": 2.51, "optB88-vdW": 2.3, "RPBE": 2.21}}, "reaction_energy_eV": {"covered": {"rev-vdW-DF2": 1.78, "r²SCAN+rVV10": 1.62, "optB88-vdW": 1.89, "RPBE": 2.4, "range": "0.78 eV, 41% of their mean size (0.27 eV without RPBE)", "signs": "agree"}, "clean": {"rev-vdW-DF2": -0.25, "r²SCAN+rVV10": -0.44, "optB88-vdW": -0.18, "RPBE": 0.21}}, "rise_of_the_top_from_the_clean_face_eV": {"rev-vdW-DF2": 2.2, "r²SCAN+rVV10": 2.45, "optB88-vdW": 2.22, "RPBE": 2.42, "range": "0.25 eV, 11% of their mean size (0.25 eV without RPBE)", "signs": "agree"}, "rates": {"about": "By transition-state theory, at kT/h over the highest in free energy of the top and the two sides, with no tunnelling, diffusion or count of equivalent paths. Where two fragments meet, a constant is per site, and is to be multiplied by both coverages. The adsorbate's atoms vibrate harmonically on a rigid slab, with imaginary modes and those under 50 cm⁻¹ raised to that, which understates the entropy of what is loosely bound. They leave out the layer's own vibrations and the entropy of its arrangements.", "°C": [200, 300, 400], "forward": {"rev-vdW-DF2_zero_point_change_to_the_top_eV": -0.07, "rev-vdW-DF2_prefactor_over_the_top_at_300_°C_per_s": "8.1e+11", "log10_rate_constant_per_s": {"rev-vdW-DF2": [-26.3, -19.6, -15.0], "r²SCAN+rVV10": [-27.8, -20.9, -16.0], "optB88-vdW": [-27.7, -20.8, -15.9], "RPBE": [-30.7, -23.3, -18.1], "range": [4.4, 3.7, 3.1], "range_without_RPBE": [1.5, 1.3, 1.0]}}, "backward": {"rev-vdW-DF2_zero_point_change_to_the_top_eV": -0.05, "rev-vdW-DF2_prefactor_over_the_top_at_300_°C_per_s": "1.2e+13", "log10_rate_constant_per_s": {"rev-vdW-DF2": [-6.4, -3.0, -0.6], "r²SCAN+rVV10": [-9.7, -5.7, -2.8], "optB88-vdW": [-6.7, -3.2, -0.7], "RPBE": [-4.3, -1.2, 1.0], "range": [5.4, 4.5, 3.8], "range_without_RPBE": [3.3, 2.7, 2.2]}}, "from_the_gas": {"about": "Of an ideal gas that is trapped at every collision, and then either leaves or takes this step, on 15 sites a nm². It assumes a free way to where the path begins, which may be a ready hole in the layer, so the real chance may be orders of magnitude lower.", "collisions_per_site_and_s_at_10_Pa": [15000.0, 14000.0, 13000.0], "log10_chance_per_collision_if_the_way_in_is_free": {"rev-vdW-DF2": [-27.6, -23.4, -20.5], "r²SCAN+rVV10": [-28.6, -24.3, -21.2], "optB88-vdW": [-29.3, -24.8, -21.7], "RPBE": [-38.1, -32.1, -27.9], "range": [10.5, 8.7, 7.4], "range_without_RPBE": [1.7, 1.4, 1.2]}}}, "in_rev-vdW-DF2": {"apart": {"CO*": "C to 1 Ru", "C*": "C to 3 Ru", "O*": "O to 3 Ru"}, "along_the_path": {"before": {"eV_against_the_top_on_the_structures_mesh": -3.02, "parting_C1–O2_Å": 1.17, "bonded": "C to 3 Ru"}, "top": {"eV_against_the_top_on_the_structures_mesh": 0.0, "parting_C1–O2_Å": 1.92, "bonded": "C to 3 Ru; O to 2 Ru"}, "after": {"eV_against_the_top_on_the_structures_mesh": -1.6, "parting_C1–O2_Å": 2.9, "bonded": "C to 3 Ru; O to 3 Ru"}}, "at_the_top": {"bonds_to_the_slab_Å": {"C1–Ru(s)": [1.9, 1.96, 1.96], "O2–Ru(s)": [1.96, 2.03]}, "bader_charge_e": -0.9, "bader_charges_e": {"C1": -0.3, "O2": -0.6}, "work_function_eV": {"the_layer_alone": 7.5, "with_it": 7.83}, "wavenumbers_cm-1": "416i 292 396 480 545 601", "to_the_nearest_spectators_Å": ["O2–F(l) 2.64", "O2–F(l) 2.76", "C1–F(l) 2.97"], "structure_Å": "C1 0.00 0.00 1.03; O2 -1.80 0.32 1.60; Ru(s) -1.42 -0.92 0.03; Ru(s) 1.42 -0.95 0.08; Ru(s) 0.06 1.56 -0.05; Ru(s) -2.63 1.37 0.16; F(l) -4.01 -1.12 1.85; F(l) -3.04 2.78 1.61; F(l) -1.31 -2.63 1.47"}}, "run_times": ["a search for a fragment's layers with the learned potential PET-MAD (88 atoms): 1,569 s on 16 vCPUs (AMD EPYC).", "anneals by molecular dynamics, and relaxations with a learned potential, and not DFT (76 atoms): 120 s on one shared H100.", "relaxations with a learned potential, and not DFT (76 atoms): 2 s on one shared H100.", "rev-vdW-DF2 relaxation of a slab in our DFT code, 4 runs (76 atoms): 44 to 110 s each on 16 vCPUs (AMD EPYC).", "rev-vdW-DF2 single point on a slab in our DFT code, with a search for lower electronic states, 3 runs (76 to 78 atoms): 32 to 321 s each on 16 vCPUs (AMD EPYC, Intel Xeon).", "a search for a fragment's poses with the learned potential PET-MAD (66 atoms): 100 s on 16 vCPUs (AMD EPYC).", "a search for a step's saddles with the learned potential PET-MAD, 3 runs (66 to 78 atoms): 488 to 1,286 s each on 16 vCPUs (AMD EPYC, Intel Xeon).", "a search for a fragment's poses among spectators with the learned potential PET-MAD (78 atoms): 390 s on 16 vCPUs (Intel Xeon).", "rev-vdW-DF2 search for a saddle and its ends in our DFT code, with the learned potential PET-MAD choosing the steps, 3 runs (78 atoms): 729 to 888 s each on 16 vCPUs (AMD EPYC, Intel Xeon).", "r²SCAN+rVV10 single point on a slab in our DFT code, with a search for lower electronic states, 2 runs (76 to 78 atoms): 122 to 175 s each on 16 vCPUs (AMD EPYC, Intel Xeon).", "optB88-vdW single point on a slab in our DFT code, with a search for lower electronic states, 2 runs (76 to 78 atoms): 39 to 68 s each on 16 vCPUs (AMD EPYC, Intel Xeon).", "RPBE single point on a slab in our DFT code, with a search for lower electronic states, 2 runs (76 to 78 atoms): 35 s each on 16 vCPUs (AMD EPYC).", "rev-vdW-DF2 force constants of an adsorbate by finite differences in our DFT code (78 atoms): 502 s on 16 vCPUs (Intel Xeon)."]}